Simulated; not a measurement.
{"formula": "Sr2PtCu", "space_group": "P2_1/m", "property": "orbital make-up of the electronic states", "method": {"name": "r²SCAN, with Löwdin's projections of the states", "program": "our DFT code", "known_error": "In our tests on 61 crystals, our DFT code and VASP agreed within 0.05 eV on a centre and 1 point on a share nine times in ten, but another choice of orbitals often changes a share by 10 to 60% of itself, and typically moves a centre by 0.1 eV, or by 0.3 for an early metal's d and 0.7 for a metal's p."}, "notes": ["Our DFT code projects the states on free atoms' orbitals, made orthogonal by Löwdin's method, and our own script averages over energy, so counts and shares are approximate.", "A shell's centre is the mean energy of the middle 80% of its filled states, over all its element's atoms, and its marks are the means around their 10% and 90% points. Its count includes its share of the bonds, so a formally empty shell has one too.", "Energies are from the Fermi level, and states are counted down to −12 eV. A shell may have gaps between its marks, so its centre is a mean and needn't be a level. Weight in a distant band can pull a mark far out, and the centre too.", "Densities of states are of both spins, and are converged to about 5%, except beside narrow peaks and in dips. Those at the Fermi level are averaged over about 0.1 eV, so beside a steep edge they take in its tail.", "The empty d shell of Sr is projected on for the shares, and not for the counts.", "The d shell of Sr is wide enough to take in part of the neighbours' states, so its weight at the Fermi level can be too high.", "These states are calculated without spin–orbit coupling, which would split Pt 5d."], "caution": "Some of these results are doubtful; see the notes after them.", "values": {"filled_shells": {"Pt 5d": {"electrons_per_atom": 9.5, "centre_eV": -2.94, "lower_mark_eV": -3.7, "upper_mark_eV": -1.8}, "Cu 3d": {"electrons_per_atom": 9.9, "centre_eV": -2.77, "lower_mark_eV": -3.6, "upper_mark_eV": -1.9}}, "states_at_the_fermi_level_per_eV_per_atom": 0.36, "mean_states_per_eV_per_atom_in_ranges_from_the_fermi_level": {"−1.5 to 0 eV": 0.41, "−0.3 to 0 eV": 0.36, "0 to 0.3 eV": 0.38, "0 to 1.5 eV": 0.67}, "shares_at_the_fermi_level_percent": {"Sr 4d": 45, "Pt 5d": 8, "Cu 3d": 3, "the rest": 43}, "states_at_the_fermi_level_per_eV_per_atom_of_its_element": {"Sr 4d": 0.33, "Pt 5d": 0.12, "Cu 3d": 0.05}}, "structure": {"cell": {"a": 6.067, "b": 4.401, "c": 8.629, "beta": 109.81}, "sites": [["Sr", "2e", 0.2009, 0.25, 0.4252], ["Sr", "2e", 0.7188, 0.25, 0.934], ["Pt", "2e", 0.1619, 0.25, 0.7799], ["Cu", "2e", 0.6603, 0.25, 0.2795]], "relaxed_in": "r²SCAN", "starting_structure": "a calculated one from the Open Quantum Materials Database"}, "ground_state": {"method": "r²SCAN", "program": "our DFT code", "energy_above_hull_meV_per_atom": 2, "magnetic_order": "none"}, "notes_on_the_results": {"notes": ["Within 1.5 eV of the Fermi level the density of states, per eV and atom and averaged over about 0.1 eV, is highest (1.14) at +1.30 eV. Within 1.5 eV of the Fermi level it is lowest (0.19) at −0.80 eV.", "The rest of the states lies in shells that aren't named, such as most elements' outer s, or in no orbital, as between the atoms. At the Fermi level it is so large that the named shells are a poor description. Most metals' empty p shells aren't projected on, so their neighbours' counts and shares take in part of that weight."]}, "run_times": {"this_property": ["Our DFT code, r²SCAN single point with density of states, 2 runs (8 atoms, 240 k-points, 1,440-point k-mesh for the density of states): 34 to 35 s each on 16 vCPUs (AMD EPYC).", "Of these, the runs added for the analysis of the shells (methods run: r²SCAN) used 9.1 vCPU-minutes.", "Of these, the runs added for the analysis of the Fermi level (methods run: r²SCAN) used 9.3 vCPU-minutes.", "A calculation may also rest on runs that weren't added for it."]}}